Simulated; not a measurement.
{"formula": "BaS2O7", "space_group": "P-1", "property": "point defect", "of": {"defect": "interstitial O"}, "method": {"name": "r²SCAN supercell at one k-point, searched from several starting structures in PBEsol, corrected for its size, and set against HSE06's band edges", "program": "VASP 6.6.1, with our DFT code for the band edges and the permittivity, and pydefect 0.10.1 for the correction"}, "notes": ["Charges from +2 to −2 were calculated, in a supercell of 60 atoms whose images lie 10.8 Å apart. There, at one mean-value k-point, away from Γ, VASP relaxed 16 defect structures with PBEsol, and then, with r²SCAN, the best at each charge that the defect held. A relaxation stops, often at its first step in the second functional, once it is predicted to gain under 4 meV more in the first or 8 meV in the second, and that gain is counted. One that runs out of steps may have up to 50 meV left. The size correction (after Kumagai and Oba) uses a static permittivity of 4.4 to 7.7 by axis.", "Each charge's spin was chosen at a k-point that splits degenerate levels, and in PBEsol unless another came close there, so a higher one may be the true one. Only its likeliest places were calculated, so a lower one may have been missed. Only the nearest neighbours are listed, so longer bonds may be left out.", "The remaining notes are on the crystal's structure and ground state.", "The gap in r²SCAN is typically 20 to 30% too narrow, by our tests."], "caution": "Some of these results are doubtful; see the notes after them.", "values": {"stable_charges": null, "transition_levels": null, "formation_energy_with_fermi_level_at_valence_band_top_eV": null, "formation_energy_with_fermi_level_in_mid_gap_eV": null}, "structure": {"cell": {"a": 5.202, "b": 8.038, "c": 10.257, "alpha": 99.65, "beta": 103.44, "gamma": 108.95}, "sites": [["Ba", "1a", 0, 0, 0], ["Ba", "1h", 0.5, 0.5, 0.5], ["S", "2i", -0.007, 0.6942, 0.2783], ["S", "2i", 0.1703, 0.6917, 0.7803], ["O", "2i", 0.0018, 0.8039, 0.18], ["O", "2i", 0.195, 0.2939, 0.6408], ["O", "2i", -0.1075, 0.7036, 0.7744], ["O", "2i", 0.1736, 0.5161, 0.8345], ["O", "2i", 0.2658, 0.6976, 0.3536], ["O", "2i", 0.2116, 0.6646, 0.6448], ["O", "2i", 0.3993, 0.8399, 0.8903]], "relaxed_in": "r²SCAN", "starting_structure": "a guess, made by putting other elements into another crystal's structure, and relaxing or resizing it with learned potentials"}, "ground_state": {"method": "r²SCAN", "program": "our DFT code", "energy_above_hull_meV_per_atom": 14, "magnetic_order": "none"}, "notes_on_the_results": {"notes": ["The band edges are HSE06's, by our DFT code, 7.0 eV apart. Aligned by the mean electrostatic potential, HSE06's valence-band top lies 0.87 eV below r²SCAN's, and its conduction-band bottom 0.26 eV above r²SCAN's, whose gap is 5.89 eV with the supercell's settings. Unless it is said below, a deep level stays put while those edges move, so its depth changes by that edge's shift.", "The defect's levels aren't settled, since at a charge of +2 a run didn't finish or didn't settle, and at a charge of −1 and −2 the whole cell rearranged. Started from the same rearrangement, the perfect supercell gains nothing that matters in PBEsol, so the rearrangement is the defect's own, and reaches too far for this cell.", "The study goes on without counting those runs of the defect, so none of the numbers below is settled. That leaves no calculated state at a charge of +2, −1 and −2, though one there may be stable. It may lie far lower, so any formation energy below may be far too high, and any charge beyond those that were calculated is a guess. As the Fermi level rises through the gap, the defect's charge goes from +1 to 0. (+1/0) lies 1.21 eV above the valence-band top and 5.81 eV below the conduction-band bottom.", "At a charge of 0, it has 1 O at 1.51 Å, and 2 O atoms have moved 0.7 Å away from it. At a charge of +1, with one unpaired electron and 94% of the atoms' spin on two O, it has 1 O at 1.33 Å, and 2 O atoms have moved 1.0 to 1.2 Å off their sites.", "Formation energy, not settled: 3.24 eV with the Fermi level in mid-gap (2.02 eV at the valence-band top and 3.24 eV at the conduction-band bottom), under the conditions of growth that favour the defect most, with a chemical potential, counted from the element at 0 K, of −1.10 eV for O, in equilibrium with O₂ gas at 1000 K and 1 bar. Under the conditions that favour it least, it costs 0.49 eV more. These energies put the crystal 14 meV per atom above its competing phases of other formulas, which is within the functional's error, so it is taken as level with them, which narrows the chemical potentials' range or fixes them.", "At a charge of +1 the defect can capture an electron from the conduction-band bottom, which frees 5.81 eV. Its luminescence isn't settled, since its levels aren't, so these numbers are only for information. The atoms then move, by 10.3 amu^½ Å in mass-weighted distance, and give 2.15 eV to phonons, so the emission peaks at 3.66 eV. Of that relaxation, 0.55 eV is the correction for the cell's size, mostly for the ions' polarisation beyond it. The motion and its forces are only those within the cell. By the forces that set off that motion, the phonons' mean energy is 76 meV, and so the Huang–Rhys factor is 28. That makes the band 0.95 eV wide at half its height in the cold, and 1.00 eV at 300 K. The two states' parabolas cross 1.6 eV up, which is the classical barrier to capture without light. Any error in HSE06's gap passes into these energies.", "At a charge of +1, −1 and −2 at least one starting structure didn't settle, or rearranged the whole cell, and is left out.", "These further numbers aren't settled. States at a charge of −1 and −2 aren't counted, since the whole cell rearranged. If they are counted, then by r²SCAN's own states, at +1, 0, −1 and −2, (0/−2) lies 1.86 eV above the valence-band top, and the uncounted state at a charge of −1 misses being stable by 0.87 eV. The formation energy in mid-gap is then −0.06 eV, under the conditions of growth that favour the defect most.", "The remaining notes are on the crystal's structure and ground state.", "The crystal's relaxation moved far from the starting structure."], "on_the_method": {"known_error": "This sort of defect wasn't checked systematically, but donors' levels deeper than 0.1 eV were 0.4 eV from measured ones on average, and anion vacancies' 0.6 eV; formation energies were 0.5 eV off for Schottky and Frenkel pairs, nearly all in halides, and a like calculation of neutral oxygen vacancies was 0.8 eV off."}}, "run_times": {"this_property": ["Our DFT code, r²SCAN single point (20 atoms, 30 k-points): 9 s on 4 vCPUs (AMD EPYC).", "Our DFT code, HSE06 single point with band energies (20 atoms, 18 k-points, bands at 3 k-points): 2.8 min on 16 vCPUs (Intel Xeon).", "Our DFT code, r²SCAN single point with band energies (20 atoms, 64 k-points, bands at 4 k-points): 19 s on 16 vCPUs (Intel Xeon).", "Our DFT code, r²SCAN DFPT Γ-point phonons, permittivity and Born charges with their ground state (20 atoms, 30 k-points, further k-points of its own for the field's response): 65 s on 16 vCPUs (AMD EPYC).", "pydefect, finite-size charge corrections, 15 runs: 1 to 3 s each on 4 vCPUs (AMD EPYC), summing to 37 s.", "Its runs, timed or not, include those on the perfect crystal, and any on an element, but not those behind its hull of competing phases."]}}